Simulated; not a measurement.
{"formula": "CsGeI3", "space_group": "R3m", "property": "the gap in a hybrid whose share of exact exchange follows the crystal's screening", "method": {"name": "a dielectric-dependent hybrid, starting from the crystal as relaxed in r²SCAN+rVV10", "program": "dft", "run_in": "DD-r²SCANH with spin–orbit coupling", "in_general": "DD-r²SCANH is r²SCAN with a share 1/ε∞ of exact exchange at every range. Elements beyond Ni bring spin–orbit coupling, except beside some lanthanides. Zero-point motion, narrowing wide gaps by up to 1 eV, is omitted. Allowing for both, over 39 solids (Riemelmoser et al., 2026, Nat. Commun. 17, 8323) its mean error was 0.1 eV for gaps under 4.5 eV and 0.4 above. HSE06 rivals it only below 2 eV. The DFT code gives the permittivity and the levels, and our own scripts find the band edges among them.", "caveats": ["This hybrid has no fitted number, but its authors chose r²SCAN as its base by agreement with measured band gaps, and this crystal may have been among those compared."]}, "structure": {"cell": {"a": 8.322, "c": 10.51}, "sites": [["Cs", "3a", 0, 0, 0], ["Ge", "3a", 0, 0, 0.4682], ["I", "9b", 0.1657, 0.8343, 0.3367]], "relaxed_in": "r²SCAN+rVV10", "starting_structure": "a measured one from the Crystallography Open Database"}, "values": {"band_gap_by_DD-r²SCANH_in_eV": 1.18, "excess_of_the_least_direct_gap_over_the_band_gap_by_DD-r²SCANH_in_eV": 0, "electronic_permittivity_by_r²SCAN": 6.82}, "notes_on_the_results": {"notes": ["The DFT code calculated the crystal as relaxed in r²SCAN+rVV10, with no atom moved, in the dielectric-dependent hybrid DD-r²SCANH, which here is r²SCAN with 14.7% exact exchange at every range.", "That share is the inverse of the electronic permittivity, which by perturbation theory in r²SCAN is 6.82, the mean of the principal values 6.75, 6.85 and 6.85.", "Band gap in DD-r²SCANH, with spin–orbit coupling: 1.18 eV, direct, at the zone-boundary point k = (0, 0, 1.5). Without the coupling the band gap is 1.30 eV. Here k is in the reciprocal axes of the conventional cell."]}, "run_times": {"this_calculation": ["r²SCAN DFPT permittivity and Born charges with their ground state (5 atoms, 108 k-points, 384-point non-uniform k-mesh for the field's response in a reduced basis): 9.8 min on 4 vCPUs (Intel Xeon).", "r²SCAN-based global hybrid single point (5 atoms, 80 k-points): 38 s on 16 vCPUs (Intel Xeon).", "r²SCAN-based global hybrid single point with band energies (5 atoms, 80 k-points, bands at 1 k-point): 65 s on 16 vCPUs (Intel Xeon).", "r²SCAN+SOC single point with band energies (5 atoms, 54 k-points, with a search for the band edges over many further k-points): 44 s on 16 vCPUs (AMD EPYC).", "r²SCAN-based global hybrid+SOC single point with band energies (5 atoms, 80 k-points, bands at 2 k-points): 3.5 min on 16 vCPUs (AMD EPYC).", "Together these used 2.2 vCPU-hours."]}}